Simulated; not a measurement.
{"formula": "AuGe", "space_group": "P6_3/mmc", "property": "electric field gradients and quadrupole couplings", "method": {"name": "r²SCAN", "program": "dft", "known_error": "These runs use's own PAW data, which differ from the ground state's."}, "notes": ["The gradients are for atoms at rest. Vzz is the tensor's principal value of largest size. A coupling is the size of eQVzz/h, for the isotope's tabulated quadrupole moment Q (Stone, IAEA, INDC(NDS)-0833, 2021).", "Spin–orbit coupling is left out, which can move the gradients at and beside Au. In our tests it moved some heavy elements' by next to nothing, and Bi's in Bi₂Se₃ by over half."], "caution": "Some of these results are doubtful; see the notes after them.", "values": {"sites": {"Au": {"Vzz_1e21_V_per_m2": -8.29, "asymmetry": 0.0, "Vzz_axis": "along c (towards a neighbouring Au)", "isotope": "197Au", "quadrupole_coupling_size_MHz": 110, "highest_NQR_line_MHz": 54.9}, "Ge": {"Vzz_1e21_V_per_m2": -0.67, "asymmetry": 0.0, "isotope": "73Ge", "quadrupole_coupling_size_MHz": 3.16, "highest_NQR_line_MHz": 0.527}}}, "structure": {"cell": {"a": 4.03, "c": 5.584}, "sites": [["Au", "2a", 0, 0, 0], ["Ge", "2c", "1/3", "2/3", 0.25]], "relaxed_in": "r²SCAN", "starting_structure": "a calculated one from the Alexandria database"}, "ground_state": {"method": "r²SCAN", "program": "dft", "energy_above_hull_meV_per_atom": 116, "magnetic_order": "none"}, "notes_on_the_results": {"notes": ["By Löwdin's projections in the DFT code, Au's d orbitals hold 9.55 electrons, and dxy + dx²−y² − (dxz + dyz)/2 − dz² is 0.00, with z along the axis of Vzz. These counts move charge from anions to cations, so they compare only between sites with like neighbours, and to about 0.03 electron. A positive imbalance makes Vzz more positive, but uneven p orbitals, which aren't counted, often outweigh it.", "The gradient at Au is less sure than the known error says. Those of linear gold(I) were 11 to 38% too small, and those of square-planar gold(III) up to 1.9 mm/s off, most of all where the measured one is near zero.", "At Ge, a coarser mesh of k-points may change the gradient by up to a quarter, or by 0.04 × 10²¹ V/m² where it is small.", "The remaining notes are on the crystal's structure and ground state.", "The crystal's relaxation began in space group Pnma with 8 atoms in the primitive cell, and ended within 0.03 Å of the higher symmetry of space group P6_3/mmc.", "Started from a learned potential's guess instead, DFT relaxes the crystal into another form, with space group Pnma and 20.47 Å³ per atom, which is 14 meV per atom lower, and which the energy above the hull doesn't count."]}, "run_times": {"this_property": ["r²SCAN single point with electric field gradients (4 atoms, 15,680 k-points): 89 s on 4 vCPUs (Intel Xeon).", "r²SCAN single point with electric field gradients on a coarser k-mesh as a check (4 atoms, 6,000 k-points): 29 s on 4 vCPUs (Intel Xeon).", "r²SCAN single point (4 atoms, 3,468 k-points): 17 s on 4 vCPUs (AMD EPYC).", "Together these used 9.0 vCPU-minutes."]}}